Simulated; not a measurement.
{"formula": "Tl5Te2Br", "space_group": "I4/mcm", "property": "Bader charges", "method": {"name": "r²SCAN+rVV10, with Bader's analysis of the density", "program": "our DFT code", "known_error": "In our tests on over 100 crystals, our DFT code's and VASP's mean charges of an element differed by 0.01 e in the median, and by about 0.3 e at most, in perchlorates, where our DFT code's match a calculation with all the electrons."}, "notes": ["A Bader charge is not an oxidation state: in a salt it's usually smaller, and in an alloy it also counts how the atoms share the space.", "Our own script averages the atoms' charges, and gives any maximum of the density on a bond between two like atoms of a non-metal or metalloid to those atoms.", "The values leave out spin–orbit coupling.", "The remaining notes are on the crystal's structure and ground state.", "The ground state's two gaps alone don't show whether spin–orbit coupling has inverted the bands.", "With spin–orbit coupling a gap in r²SCAN+rVV10 is usually too narrow, unless the bands are inverted, so it needn't be nearer the real one than the gap without."], "caution": "The crystal's structure or ground state is in some doubt; see the notes after the results.", "values": {"mean_charges_e": {"Tl": 0.43, "Te": -0.74, "Br": -0.68}, "mean_basin_volumes_Å3": {"Tl": 30.1, "Te": 38.3, "Br": 35.3}}, "structure": {"cell": {"a": 9.011, "c": 12.923}, "sites": [["Tl", "4c", 0, 0, 0], ["Tl", "16l", 0.1474, 0.6474, 0.1542], ["Te", "8h", 0.3437, 0.8437, 0], ["Br", "4a", 0, 0, 0.25]], "relaxed_in": "r²SCAN+rVV10", "starting_structure": "a calculated one from the Materials Project"}, "ground_state": {"method": "r²SCAN+rVV10", "program": "our DFT code", "energy_above_hull_meV_per_atom": 0, "magnetic_order": "none"}, "notes_on_the_results": {"notes": ["The remaining notes are on the crystal's structure and ground state.", "In r²SCAN+rVV10, a gap as narrow as this crystal's is often half the real one, or less."]}, "run_times": {"this_property": ["Our DFT code, r²SCAN+rVV10 single point with Bader charges (16 atoms, 75 k-points): 28 s on 4 vCPUs (AMD EPYC)."]}}